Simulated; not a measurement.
{"formula": "SrPt4Ga2", "space_group": "P4_2/mnm", "property": "Bader charges", "method": {"name": "r²SCAN, with Bader's analysis of the density", "program": "our DFT code", "known_error": "In our tests on over 100 crystals, our DFT code's and VASP's mean charges of an element differed by 0.01 e in the median, and by about 0.3 e at most, in perchlorates, where our DFT code's match a calculation with all the electrons."}, "notes": ["A Bader charge is not an oxidation state: in a salt it's usually smaller, and in an alloy it also counts how the atoms share the space.", "Our own script averages the atoms' charges, and gives any maximum of the density on a bond between two like atoms of a non-metal or metalloid to those atoms.", "Electrons between the atoms, as in an electride, count as an atom's unless the density has a maximum there.", "The values leave out spin–orbit coupling."], "structure": {"cell": {"a": 7.866, "c": 4.005}, "sites": [["Sr", "2a", 0, 0, 0], ["Pt", "8i", 0.1627, 0.5826, 0], ["Ga", "4f", 0.2741, 0.2741, 0]], "relaxed_in": "r²SCAN", "starting_structure": "a calculated one from the Alexandria database"}, "values": {"mean_charges_e": {"Sr": 1.41, "Pt": -0.67, "Ga": 0.63}, "mean_basin_volumes_Å3": {"Sr": 17.0, "Pt": 20.4, "Ga": 12.7}}, "ground_state": {"method": "r²SCAN", "program": "our DFT code", "energy_above_hull_meV_per_atom": 38, "magnetic_order": "none"}, "run_times": {"this_property": ["Our DFT code, r²SCAN single point with Bader charges (14 atoms, 350 k-points): 39 s on 4 vCPUs (AMD EPYC)."]}}